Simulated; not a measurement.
{"formula": "Sr3Ga3TaSi2O14", "space_group": "P321", "property": "orbital make-up of the electronic states", "method": {"name": "r²SCAN, with Löwdin's projections of the states", "program": "our DFT code", "known_error": "In our tests on 61 crystals, our DFT code and VASP agreed within 0.05 eV on a centre and 1 point on a share nine times in ten, but another choice of orbitals often changes a share by 10 to 60% of itself, and typically moves a centre by 0.1 eV, or by 0.3 for an early metal's d and 0.7 for a metal's p."}, "notes": ["Our DFT code projects the states on free atoms' orbitals, made orthogonal by Löwdin's method, and our own script averages over energy, so counts and shares are approximate.", "A shell's centre is the mean energy of the middle 80% of its filled states, over all its element's atoms, and its marks are the means around their 10% and 90% points. Its count includes its share of the bonds, so a formally empty shell has one too.", "What a shell has below the lowest energy that is counted, as in the 2s bands of N, O and F, is left out, so its count can be short.", "Energies are from the valence-band top, and states are counted down to −12 eV, or −17 for Ga 4s. A shell may have gaps between its marks, so its centre is a mean and needn't be a level. Weight in a distant band can pull a mark far out, and the centre too.", "The shares of the highest filled and the lowest empty state are means over any states that are degenerate with them. Those within 0.3 eV can differ, since a flatter band nearby can outweigh that state.", "The rest of the states lies in shells that aren't named, such as most elements' outer s, or in no orbital, as between the atoms. Most metals' empty p shells aren't projected on, so their neighbours' counts and shares take in part of that weight.", "The empty d shell of Sr is projected on for the shares, and not for the counts.", "The d shell of Sr is wide enough to take in part of the neighbours' states, so its weight in the filled states can be too high.", "These states are calculated without spin–orbit coupling, which would split Ta 5d.", "The remaining notes are on the crystal's structure and ground state.", "In a wide-gap oxide of Ti, V, Nb, Ta, Mo or W, the gap in r²SCAN is typically 0 to 15% below the measured edge of absorption, by our tests."], "structure": {"cell": {"a": 8.305, "c": 5.079}, "sites": [["Sr", "3e", 0.4282, 0, 0], ["Ga", "3f", 0.7457, 0, 0.5], ["Ta", "1a", 0, 0, 0], ["Si", "2d", "1/3", "2/3", 0.5357], ["O", "2d", "1/3", "2/3", 0.2214], ["O", "6g", 0.0949, 0.2218, 0.2311], ["O", "6g", 0.167, 0.6927, 0.6692]], "relaxed_in": "r²SCAN", "starting_structure": "a measured one from the Crystallography Open Database"}, "values": {"filled_shells": {"Ga 4s": {"electrons_per_atom": 0.5, "centre_eV": -5.59, "lower_mark_eV": -6.8, "upper_mark_eV": -3.4}, "Ga 4p": {"electrons_per_atom": 0.8, "centre_eV": -3.33, "lower_mark_eV": -4.9, "upper_mark_eV": -1.6}, "Ta 5d": {"electrons_per_atom": 2.3, "centre_eV": -3.18, "lower_mark_eV": -4.7, "upper_mark_eV": -1.5}, "Si 3p": {"electrons_per_atom": 0.9, "centre_eV": -3.48, "lower_mark_eV": -5.1, "upper_mark_eV": -1.6}, "O 2p": {"electrons_per_atom": 5.1, "centre_eV": -1.9, "lower_mark_eV": -4.6, "upper_mark_eV": -0.3}}, "shares_within_0.3_eV_of_the_valence_band_top_percent": {"O 2p": 96, "Sr 4d": 1, "the rest": 2}, "shares_within_0.3_eV_of_the_conduction_band_bottom_percent": {"Ta 5d": 45, "Ga 4s": 17, "O 2p": 8, "Ga 4p": 8, "Sr 4d": 2, "the rest": 20}, "shares_of_the_highest_filled_state_percent": {"O 2p": 97, "the rest": 2}, "shares_of_the_lowest_empty_state_percent": {"Ta 5d": 30, "Ga 4s": 20, "O 2p": 5, "Ga 4p": 4, "Sr 4d": 2, "the rest": 39}}, "ground_state": {"method": "r²SCAN", "program": "our DFT code", "energy_above_hull_meV_per_atom": 0, "magnetic_order": "none"}, "run_times": {"this_property": ["Our DFT code, r²SCAN single point with density of states, 2 runs (23 atoms, 80 k-points, 704-point k-mesh for the density of states): 44 to 58 s each on 16 vCPUs (AMD EPYC).", "Of these, the runs added for the analysis of the shells used 15 vCPU-minutes.", "Of these, the runs added for the analysis of the band edges used 12 vCPU-minutes."]}}